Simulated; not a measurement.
{"formula": "PtAl8", "space_group": "I4/mmm", "property": "relaxed structure and formation energy", "method": {"name": "r²SCAN", "program": "dft", "known_error": "On alloys and other crystals with few anions or none in our tests, it missed measured formation enthalpies by 0.05 eV per atom and volumes by 1.5% on average. Its competing phases and elements may have used any of our builds. Put on one zero, their energies agreed within 0.13 meV per atom in nine of ten, but about one magnetic run in fifty ended in another state."}, "notes": ["A learned potential took the relaxation's first steps, and DFT finished it. No distortion of lower symmetry was looked for, except any that an order of spins or orbitals brings, so the crystal may be unstable against one.", "The values with spin–orbit coupling rest on a further run, with no atom moved. All the others leave it out.", "The hull is built from a list of measured and predicted phases of these elements, in the same method. Most of those were relaxed by a learned potential and then loosely by DFT, which in a few left the potential's cell as it was.", "In our tests the cohesive energies of 22 transition metals missed by 0.4 eV per atom on average, and a compound carries its elements' errors in proportion.", "The states at the Fermi level are averaged over about 0.1 eV.", "A label such as Al1 counts that element's sites, in the structure's order.", "The formation energy is relative to fcc Pt and fcc Al.", "Our list of phases has no other structure of this formula, so none was compared."], "values": {"formation_energy_eV_per_atom": -0.232, "energy_above_hull_meV_per_atom": 94, "cohesive_energy_eV_per_atom": 4.06, "band_gap_eV": 0.0, "states_at_fermi_level_per_eV_per_atom": 0.4, "unenhanced_sommerfeld_coefficient_mJ_per_K2_per_mol_of_atoms": 0.94, "density_g_per_cm3": 4.89, "volume_Å3_per_atom": 15.5, "magnetic_order": "none", "formation_energy_with_spin_orbit_eV_per_atom": -0.229, "band_gap_with_spin_orbit_eV": 0.0, "states_at_fermi_level_with_spin_orbit_per_eV_per_atom": 0.4, "dimensions_of_bonding": 3, "is_polar": false, "nearest_neighbours_Å": {"Al–Al": 2.73, "Pt–Al": 2.76}, "neighbours": {"Pt": "12 Al (8 at 2.76 and 4 at 2.78 Å) [cuboctahedron]", "Al1": "10 Al at 2.73 to 2.87 Å and 2 Pt at 2.76 Å [cuboctahedron]", "Al2": "1 Pt at 2.78 Å and 11 Al at 2.78 to 2.86 Å [cuboctahedron]"}, "shortest_distances_of_other_pairs_Å": {"Pt–Pt": 3.94}, "lowest_mixture_of_other_formulas": [{"formula": "Al", "share_of_atoms": 0.597}, {"formula": "Pt8Al21", "space_group": "I4_1/a", "share_of_atoms": 0.403, "formation_energy_eV_per_atom": -0.809, "structure_is_from": "the Materials Project"}], "energy_above_that_mixture_meV_per_atom": 94}, "structure": {"cell": {"a": 8.419, "c": 3.936}, "sites": [["Pt", "2a", 0, 0, 0], ["Al", "8h", 0.3377, 0.3377, 0], ["Al", "8i", 0.3299, 0, 0]], "relaxed_in": "r²SCAN", "before_relaxation": {"source": "a calculated one from the Alexandria database", "space_group": "I4/mmm", "cell": {"a": 8.46, "c": 4.006}, "sites": [["Pt", "2a", 0, 0, 0], ["Al", "8h", 0.3382, 0.3382, 0], ["Al", "8i", 0.3288, 0, 0]]}}, "notes_on_the_results": {"notes": ["No moments survive from a start with parallel spins."]}, "run_times": {"relaxation_and_ground_state": ["The learned potential PET-MAD, first guess at the structure, which DFT may not use (9 atoms): 16 s on 4 vCPUs (AMD EPYC).", "r²SCAN single point, 4 runs (9 atoms): from 2 s (320 k-points, light settings) to 10 s (648 k-points) on 4 vCPUs (AMD EPYC), summing to 21 s.", "r²SCAN relaxation, 2 runs (9 atoms): 14 s (320 k-points, 6 steps) and 18 s (648 k-points, 5 steps) on 4 vCPUs.", "r²SCAN single point with band energies (9 atoms, 320 k-points, bands at 150 k-points): 8 s on 4 vCPUs (AMD EPYC 9R45).", "r²SCAN single point with density of states (9 atoms, 192 k-points, 1,536-point k-mesh for the density of states): 11 s on 4 vCPUs (AMD EPYC).", "r²SCAN+SOC single point with density of states (9 atoms, 192 k-points, 1,536-point k-mesh for the density of states): 46 s on 4 vCPUs (Intel Xeon Platinum 8124M).", "Together these used 8.9 vCPU-minutes."]}}